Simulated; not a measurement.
{"formula": "V12PtSi3", "space_group": "Pmmm", "property": "relaxed structure and formation energy", "method": {"name": "r²SCAN", "program": "dft", "known_error": "On alloys and other crystals with few anions or none in our tests, it missed measured formation enthalpies by 0.05 eV per atom and volumes by 1.5% on average. Its competing phases and elements may have used any of our builds. Put on one zero, their energies agreed within 0.13 meV per atom in nine of ten, but about one magnetic run in fifty ended in another state."}, "notes": ["A learned potential took the relaxation's first steps, and DFT finished it. No distortion of lower symmetry was looked for, except any that an order of spins or orbitals brings, so the crystal may be unstable against one.", "The values with spin–orbit coupling rest on a further run, with no atom moved. All the others leave it out.", "The hull is built from a list of measured and predicted phases of these elements, in the same method. Most of those were relaxed by a learned potential and then loosely by DFT, which in a few left the potential's cell as it was.", "In our tests the cohesive energies of 22 transition metals missed by 0.4 eV per atom on average, and a compound carries its elements' errors in proportion.", "The states at the Fermi level are averaged over about 0.1 eV.", "A label such as V1 counts that element's sites, in the structure's order.", "The formation energy is relative to bcc V, fcc Pt and diamond Si.", "Our list of phases has no other structure of this formula, so none was compared."], "structure": {"cell": {"a": 4.706, "b": 4.704, "c": 9.406}, "sites": [["V", "2m", 0, 0.2477, 0], ["V", "2n", 0, 0.2494, 0.5], ["V", "2s", 0.5, 0, 0.1218], ["V", "2s", 0.5, 0, 0.3698], ["V", "4x", 0.2469, 0.5, 0.2546], ["Pt", "1f", 0.5, 0.5, 0], ["Si", "1h", 0.5, 0.5, 0.5], ["Si", "2q", 0, 0, 0.2523]], "relaxed_in": "r²SCAN", "before_relaxation": {"source": "a calculated one from the Alexandria database", "space_group": "Pmmm", "cell": {"a": 4.73, "b": 4.737, "c": 9.465}, "sites": [["V", "2m", 0, 0.2479, 0], ["V", "2n", 0, 0.2481, 0.5], ["V", "2s", 0.5, 0, 0.1227], ["V", "2s", 0.5, 0, 0.3704], ["V", "4x", 0.2469, 0.5, 0.2544], ["Pt", "1f", 0.5, 0.5, 0], ["Si", "1h", 0.5, 0.5, 0.5], ["Si", "2q", 0, 0, 0.2527]]}}, "values": {"formation_energy_eV_per_atom": -0.506, "energy_above_hull_meV_per_atom": 0, "cohesive_energy_eV_per_atom": 5.24, "band_gap_eV": 0.0, "states_at_fermi_level_per_eV_per_atom": 0.98, "unenhanced_sommerfeld_coefficient_mJ_per_K2_per_mol_of_atoms": 2.3, "density_g_per_cm3": 7.1, "volume_Å3_per_atom": 13.01, "magnetic_order": "none", "formation_energy_with_spin_orbit_eV_per_atom": -0.51, "band_gap_with_spin_orbit_eV": 0.0, "states_at_fermi_level_with_spin_orbit_per_eV_per_atom": 0.96, "dimensions_of_bonding": 3, "is_polar": false, "nearest_neighbours_Å": {"V–V": 2.29, "V–Si": 2.6, "V–Pt": 2.62}, "neighbours": {"V1 and V3": "10 V (2 at 2.29 to 2.37 and 8 at 2.86 to 2.92 Å), 2 Pt at 2.62 to 2.64 Å and 2 Si at 2.64 to 2.65 Å", "V2 and V4": "10 V (2 at 2.33 to 2.45 and 8 at 2.84 to 2.90 Å) and 4 Si at 2.60 to 2.65 Å", "V5": "10 V (2 at 2.32 to 2.38 and 8 at 2.84 to 2.92 Å), 3 Si (1 at 2.60 and 2 at 2.62 Å) and 1 Pt at 2.68 Å", "Pt": "12 V (4 at 2.62, 4 at 2.64 and 4 at 2.68 Å) [icosahedron]", "Si1 and Si2": "12 V at 2.60 to 2.65 Å [icosahedron]"}, "lowest_mixture_of_other_formulas": [{"formula": "V3Si", "space_group": "Pm-3n", "share_of_atoms": 0.667, "formation_energy_eV_per_atom": -0.509, "structure_is_from": "the Materials Project"}, {"formula": "V12Pt3Si", "space_group": "Pmmm", "share_of_atoms": 0.333, "formation_energy_eV_per_atom": -0.499, "structure_is_by_analogy": true}], "energy_above_that_mixture_meV_per_atom": 0}, "notes_on_the_results": {"notes": ["The relaxed crystal is itself among the listed phases, one from Alexandria.", "No lower state came from starting with parallel or opposed spins."]}, "run_times": {"relaxation_and_ground_state": ["The learned potential PET-OMat, first guess at the structure, which DFT may not use (16 atoms): 6 s on 4 vCPUs (AMD EPYC).", "r²SCAN single point, 4 runs (16 atoms): from 17 s (180 k-points, light settings) to 22 s (48 k-points, spin-polarised) on 4 vCPUs (AMD EPYC), summing to 79 s.", "r²SCAN single point, 18 runs: from 11 s (16 atoms, 180 k-points, spin-polarised, light settings) to 33 s (32 atoms, 80 k-points, spin-polarised, light settings) on 16 vCPUs (AMD EPYC), summing to 5.3 min.", "r²SCAN relaxation (16 atoms, 180 k-points, 6 steps): 18 s on 16 vCPUs (AMD EPYC).", "r²SCAN single point with band energies (16 atoms, 216 k-points, bands at 203 k-points): 23 s on 16 vCPUs (AMD EPYC).", "r²SCAN single point with density of states (16 atoms, 108 k-points, 864-point k-mesh for the density of states): 17 s on 16 vCPUs (AMD EPYC).", "r²SCAN+SOC single point with density of states (16 atoms, 108 k-points, 864-point k-mesh for the density of states): 52 s on 16 vCPUs (AMD EPYC).", "Together these used 2.0 vCPU-hours."]}}